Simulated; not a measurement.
{"formula": "C10H22PPt", "space_group": "P-1", "property": "refractive index and optical absorption", "method": {"name": "r²SCAN+rVV10 by independent particles, moved to HSE06's gap, without excitons, local fields, phonons or spin–orbit coupling", "program": "dft", "known_error": "In our tests on three crystals of molecules or rare-gas atoms the refractive index was 6 to 9% too high, partly because their relaxed cells are denser than the measured ones."}, "notes": ["If p, d or f levels of Pt form a band edge, spin–orbit coupling mixes them, which can shrink the spread between polarisations.", "The onsets rest on HSE06's gap, which is too narrow in such crystals, and leave out excitons, which lower a real edge and so take back much of that error, or reverse it. In our two tests, that gap lay 0.3 and 0.4 eV above the measured edge of absorption.", "Coordinates of k are in the reciprocal axes of the conventional cell.", "The remaining notes are on the crystal's structure and ground state.", "In a crystal of molecules, the gap in r²SCAN+rVV10 was typically 35 to 45% narrower than by G₀W₀ in our tests."], "caution": "Some of these results are doubtful; see the notes after them.", "structure": {"cell": {"a": 7.821, "b": 8.045, "c": 9.78, "alpha": 93.83, "beta": 95.75, "gamma": 109.31}, "sites": [["Pt", "2i", 0.1167, 0.1095, 0.4301], ["C", "2i", -0.0066, 0.3002, 0.8793], ["C", "2i", 0.0479, 0.3262, 0.7344], ["C", "2i", 0.1206, 0.6819, 0.3641], ["C", "2i", 0.243, 0.2282, 0.2641], ["C", "2i", 0.193, 0.5085, 0.733], ["C", "2i", 0.2361, 0.0063, 0.9001], ["C", "2i", 0.3486, 0.3159, 0.3927], ["C", "2i", 0.3116, 0.1105, 0.7812], ["C", "2i", 0.3925, 0.9994, 0.6916], ["C", "2i", 0.4614, 0.2853, 0.839], ["P", "2i", 0.1199, 0.1397, 0.6648], ["H", "2i", -0.0711, 0.3967, 0.9087], ["H", "2i", 0.1046, 0.8321, 0.1175], ["H", "2i", 0.0865, 0.6622, 0.4688], ["H", "2i", 0.1696, 0.5762, 0.3277], ["H", "2i", 0.1111, 0.3202, 0.9568], ["H", "2i", 0.1624, 0.2933, 0.2057], ["H", "2i", 0.1361, 0.8771, 0.861], ["H", "2i", 0.2304, 0.809, 0.368], ["H", "2i", 0.1318, 0.6101, 0.7555], ["H", "2i", 0.239, 0.5244, 0.6315], ["H", "2i", 0.1707, 0.0756, 0.9656], ["H", "2i", 0.2881, 0.875, 0.6465], ["H", "2i", 0.2913, 0.1422, 0.2002], ["H", "2i", 0.3499, 0.4466, 0.429], ["H", "2i", 0.3123, 0.534, 0.8095], ["H", "2i", 0.3484, -0.0146, 0.965], ["H", "2i", 0.4533, 0.0704, 0.6075], ["H", "2i", 0.4222, 0.7438, 0.1095], ["H", "2i", 0.4735, 0.2905, 0.4263], ["H", "2i", 0.4152, 0.3597, 0.916], ["H", "2i", 0.4985, 0.9685, 0.756], ["H", "2i", 0.4901, 0.6304, 0.242]], "relaxed_in": "r²SCAN+rVV10", "starting_structure": "a measured one from the Crystallography Open Database"}, "values": {"refractive_index_at_long_wavelengths": 1.8, "electronic_permittivity": 3.23, "refractive_index_at_589_nm": 1.84, "refractive_index_at_589_nm_by_polarisation": {"at 35° from a": 1.74, "at 54° from b": 1.89, "nearly perpendicular to the ab plane": 1.89}, "birefringence_at_long_wavelengths": 0.125, "birefringence_at_589_nm": 0.151, "abbe_number": 23, "onset_of_direct_absorption_at_1_per_μm_eV": 4.07, "onset_above_band_gap_eV": 0.03, "onset_of_direct_absorption_at_10_per_μm_eV": 4.07, "direct_absorption_at_589_nm_per_μm": 0, "efficiency_of_an_ideal_solar_cell_0.5_μm_thick_by_direct_absorption_percent": 0.0}, "ground_state": {"method": "r²SCAN+rVV10", "program": "dft", "energy_above_hull_meV_per_atom": 97, "magnetic_order": "none"}, "notes_on_the_results": {"notes": ["Every transition is moved up by 0.67 eV, which makes the least direct gap 4.07 eV, as in HSE06. The band gap in HSE06 is 4.04 eV, and without phonons nothing is absorbed between the two.", "The transition across r²SCAN+rVV10's least direct gap, at a point near k = (0.43, 0.05, −0.29), is allowed: its Kane energy 2|p|²/m is 1.16 eV, as a mean over polarisations. That is summed over the 2 transitions within about 0.03 eV of the lowest.", "Some polarisation reaches 1 per μm at 4.07 eV, but from 4.34 to 4.52 eV none does, and only at 5.48 eV do they all. The first polarisation lies at 42° from c and the last at 28° from b, 76° apart. In between, the strongest absorption falls back to 0.00 per μm, at 4.40 eV.", "Up to 11 eV, the mean ε₂, smoothed by 0.1 eV, has peaks of 0.25 at 4.6 eV, 6.5 at 5.6 eV and 2.0 at 6.8 eV.", "A weaker band lies below the main absorption, and the onset at 1 per μm may be either's.", "The remaining notes are on the crystal's structure and ground state.", "Its volume ends 9% smaller than in the measured structure from which it began. The calculation leaves out thermal and zero-point expansion."]}, "run_times": {"this_property": ["HSE06 single point with band energies (68 atoms, 12 k-points, bands at 8 k-points): 37 s on 16 vCPUs (Intel Xeon).", "r²SCAN+rVV10 single point with independent-particle optics (68 atoms, 36 k-points, 245 bands, k·p interpolation between the k-points): 67 s on 16 vCPUs (Intel Xeon).", "r²SCAN+rVV10 single point with independent-particle optics (68 atoms, 36 k-points, 1 k-point for the optics, 101 empty bands): 37 s on 16 vCPUs (Intel Xeon).", "Together these used 38 vCPU-minutes."]}}